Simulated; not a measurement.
{"formula": "Mn3Ge", "space_group": "P6_3/mmc", "property": "relaxed structure and ground state", "method": {"name": "r²SCAN+rVV10", "program": "dft", "in_general": "The crystal is relaxed with density functional theory in a plane-wave PAW code, using r²SCAN+rVV10, with spin. That is r²SCAN, a meta-GGA functional, with the nonlocal rVV10 term for dispersion forces. DFT starts from a learned potential's guess (PET-MAD or PET-OMat) where that lies near the starting structure, and from the starting structure too where the guess goes far. A few collinear magnetic orders are tried wherever a moment survives, and the relaxation keeps the starting symmetry unless such an order lowers it. All this is at 0 K, for perfectly ordered crystals, without zero-point energy, spin–orbit coupling or a Hubbard U.", "caveats": ["In our tests, without rVV10, r²SCAN made most magnetic metals' net moments too large, a few by over half. A weak moment can be several times too large, and even a large one may not be real.", "Real crystals have a little extra Mn on the Ge sites. This is the ideal Mn₃Ge."]}, "notes": ["In our tests, without rVV10, r²SCAN made most magnetic metals' net moments too large, a few by over half. A weak moment can be several times too large, and even a large one may not be real."], "caution": "Some of these results are doubtful; see the notes after them.", "values": {"volume_Å3_per_atom": 13.4, "density_g_per_cm3": 7.36, "formation_energy_eV_per_atom": -0.143, "cohesive_energy_eV_per_atom": 3.75, "band_gap_eV": 0.0, "magnetic_order": "ferrimagnetic", "net_spin_moment_μB_per_formula_unit": 2.57, "largest_atomic_spin_moment_μB": 3.6}, "structure": {"cell": {"a": 5.315, "c": 4.382}, "sites": [["Mn", "6h", 0.834, 0.668, 0.25], ["Ge", "2c", "1/3", "2/3", 0.25]], "relaxed_in": "r²SCAN+rVV10", "starting_structure": "a calculated one from the Materials Project", "before_relaxation": {"space_group": "P6_3/mmc", "cell": {"a": 5.178, "c": 4.178}, "sites": [["Mn", "6h", 0.8387, 0.6774, 0.25], ["Ge", "2c", "1/3", "2/3", 0.25]]}}, "notes_on_the_results": {"notes": ["Relaxed Mn₃Ge: space group P6_3/mmc, 8 atoms in the primitive cell, 13.40 Å³ per atom, 7.36 g/cm³", "Neighbours: Mn has 8 Mn (2 at 2.65 and 6 at 2.67 Å) and 4 Ge (2 at 2.66 and 2 at 2.68 Å) [anticuboctahedron]. Ge has 12 Mn (6 at 2.66 and 6 at 2.68 Å) [anticuboctahedron]. The shortest Ge–Ge distance is 3.77 Å.", "Formation energy: −0.143 eV per atom, from antiferromagnetic δ-Mn (space group Im-3m, lower in r²SCAN+rVV10 than its usual form) and Ge (space group Fd-3m).", "Magnetism: ferrimagnetic, with a net moment of 2.57 μB per formula unit (μ₀M = 0.558 T). Spins are opposed in 2/3 of the Mn–Mn pairs at 2.65 Å and in 2/3 at 2.67 Å. The moments within atomic spheres, whose radii are about 0.4 of each atom's shortest bond and so grow with it, are Mn 3.11 and −3.60; Ge −0.07 μB.", "This is the lowest state found from 15 collinear starts. On the structure relaxed from parallel spins, rougher runs with fewer k-points give the states these energies in meV per Mn, by the share of Mn–Mn pairs that are opposed: this order (2/3 at 2.65 Å, 2/3 at 2.69 Å and none at 3.78 Å), −79; 2/3 at 2.65 Å, all at 2.69 Å and 1/3 at 3.78 Å, −49; none at 2.65 Å, 2/3 at 2.69 Å and 2/3 at 3.78 Å, −49; 2/3 at 2.65 Å, half at 2.69 Å and half at 3.78 Å, −41; parallel, 0. With each relaxed and with the full k-points, this state lies 94 meV per Mn below parallel spins. The list leaves out further states, from −33 up.", "By our own fit to the orders' energies, the couplings compete. So a non-collinear order, which this search leaves out, is likely to be lower.", "This order strains the crystal by up to 0.6% and shifts atoms by up to 0.06 Å, which is averaged out in the structure above.", "Band gap (r²SCAN+rVV10): none, so it is a metal. The density of states at the Fermi level, averaged over about 0.1 eV, is 0.53 per eV per atom. Its spin polarisation is 27%, in favour of the minority spin."], "on_the_method": {"caveats": ["Its ground state is ferrimagnetic by opposed spins, unequal in size or number, on sites that are all alike in the starting structure."]}}, "run_times": {"this_calculation": ["r²SCAN+rVV10 single point, 10 runs (8 atoms, spin-polarised): from 40 s to 2.1 min (both of those: 392 k-points, light settings) on 4 vCPUs, summing to 12 min.", "r²SCAN+rVV10 single point, 10 runs (spin-polarised): from 16 s (8 atoms, 972 k-points) to 58 s (16 atoms, 192 k-points, light settings) on 16 vCPUs, summing to 5.9 min.", "r²SCAN+rVV10 relaxation, with its SCF unconverged (8 atoms, 576 k-points, spin-polarised, 3 steps): 80 s on 16 vCPUs (Intel Xeon).", "r²SCAN+rVV10 relaxation, 4 runs (spin-polarised): from 19 s (8 atoms, 441 k-points, 3 steps) to 7.7 min (8 atoms, 576 k-points, 11 steps) on 16 vCPUs, summing to 15 min.", "r²SCAN+rVV10 single point with band energies (8 atoms, 864 k-points, bands at 316 k-points, spin-polarised): 67 s on 16 vCPUs (AMD EPYC).", "Together these used 7.1 vCPU-hours."]}}